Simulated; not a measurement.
{"formula": "Sr2AuZn2", "space_group": "C2/m", "property": "Bader charges", "method": {"name": "r²SCAN, with Bader's analysis of the density", "program": "our DFT code", "known_error": "In our tests on over 100 crystals, our DFT code's and VASP's mean charges of an element differed by 0.01 e in the median, and by about 0.3 e at most, in perchlorates, where our DFT code's match a calculation with all the electrons."}, "notes": ["Sites are numbered by element in the order of the structure's list, and are given only where an element's atoms differ by 0.05 e or more.", "A Bader charge is not an oxidation state: in a salt it's usually smaller, and in an alloy it also counts how the atoms share the space.", "Our own script averages the atoms' charges, and gives any maximum of the density on a bond between two like atoms of a non-metal or metalloid to those atoms.", "Electrons between the atoms, as in an electride, count as an atom's unless the density has a maximum there.", "The values leave out spin–orbit coupling."], "values": {"mean_charges_e": {"Sr": 1.33, "Au": -1.38, "Zn": -0.64}, "charges_of_unlike_sites_e": {"Sr1": 1.28, "Sr2": 1.38, "Zn1": -0.33, "Zn2": -0.95}, "mean_basin_volumes_Å3": {"Sr": 22.0, "Au": 34.6, "Zn": 29.6}}, "structure": {"cell": {"a": 11.597, "b": 4.492, "c": 11.85, "beta": 116.88}, "sites": [["Sr", "4i", 0.0947, 0, 0.389], ["Sr", "4i", 0.2984, 0, 0.8564], ["Au", "4i", 0.4248, 0, 0.1803], ["Zn", "4i", 0.0414, 0, 0.9169], ["Zn", "4i", 0.3911, 0, 0.3891]], "relaxed_in": "r²SCAN", "starting_structure": "a calculated one from the Alexandria database"}, "ground_state": {"method": "r²SCAN", "program": "our DFT code", "energy_above_hull_meV_per_atom": 26, "magnetic_order": "none"}, "run_times": {"this_property": ["Our DFT code, r²SCAN single point with Bader charges (10 atoms, 400 k-points): 20 s on 16 vCPUs (AMD EPYC)."]}}